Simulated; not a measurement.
{"formula": "Ni3Pt", "space_group": "I4/mmm", "property": "band gap", "method": {"name": "HSE06, without phonons or spin–orbit coupling", "program": "dft", "known_error": "In our tests HSE06 closed several narrow gaps, of up to 0.3 eV, and an optical one of 0.75 eV. A zero can also be false where the real crystal has a lower symmetry."}, "notes": ["The remaining notes are on the crystal's structure and ground state.", "r²SCAN can give a metal moments that are too large, or that the real one lacks, and can choose the wrong order."], "structure": {"cell": {"a": 3.629, "c": 7.211}, "sites": [["Ni", "2a", 0, 0, 0], ["Ni", "4d", 0, 0.5, 0.25], ["Pt", "2b", 0, 0, 0.5]], "relaxed_in": "r²SCAN", "starting_structure": "a calculated one from the Materials Project"}, "values": {"band_gap_eV": 0.0}, "ground_state": {"method": "r²SCAN", "program": "dft", "energy_above_hull_meV_per_atom": 0, "band_gap_eV": 0.0, "band_gap_with_spin_orbit_eV": 0.0, "magnetic_order": "ferromagnetic"}, "notes_on_the_results": {"notes": ["Neither spin has a gap at the Fermi level in HSE06."]}, "run_times": {"this_property": ["HSE06 single point with band energies (4 atoms, 432 k-points, bands at 10 k-points, spin-polarised): 3.1 min on 16 vCPUs (AMD EPYC).", "HSE06 single point (4 atoms, 432 k-points, spin-polarised): 43 s on 16 vCPUs (AMD EPYC).", "Together these used 62 vCPU-minutes."]}}